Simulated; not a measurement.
{"formula": "Ba3BAsS7", "space_group": "Pnma", "property": "electric field gradients and quadrupole couplings", "method": {"name": "r²SCAN+rVV10", "program": "dft", "known_error": "In our tests on 74 crystals, 83 quadrupole couplings of various elements lay typically 10% from the measured ones, and within 25% four times in five, though small ones can be far off."}, "notes": ["The gradients are for atoms at rest. Vzz is the tensor's principal value of largest size. A coupling is the size of eQVzz/h, for the isotope's tabulated quadrupole moment Q (Stone, IAEA, INDC(NDS)-0833, 2021). A site's number counts its element's sites in the structure's order.", "The remaining notes are on the crystal's structure and ground state.", "The gap in r²SCAN+rVV10 is typically 20 to 30% too narrow, by our tests."], "caution": "Some of these results are doubtful; see the notes after them.", "values": {"sites": {"Ba1": {"Vzz_1e21_V_per_m2": 2.2, "asymmetry": 0.74, "isotope": "137Ba", "quadrupole_coupling_size_MHz": 12.6, "highest_NQR_line_MHz": 6.82}, "Ba2": {"Vzz_1e21_V_per_m2": -12.0, "asymmetry": 0.43, "isotope": "137Ba", "quadrupole_coupling_size_MHz": 68.5, "highest_NQR_line_MHz": 35.3}, "Ba3": {"Vzz_1e21_V_per_m2": 4.04, "asymmetry": 0.41, "isotope": "137Ba", "quadrupole_coupling_size_MHz": 23.1, "highest_NQR_line_MHz": 11.8}, "B": {"Vzz_1e21_V_per_m2": 2.47, "asymmetry": 0.14, "isotope": "11B", "quadrupole_coupling_size_MHz": 2.42, "highest_NQR_line_MHz": 1.21}, "As": {"Vzz_1e21_V_per_m2": 1.01, "asymmetry": 0.9, "Vzz_axis": "at 39° to its shortest bond (to S)", "isotope": "75As", "quadrupole_coupling_size_MHz": 7.61, "highest_NQR_line_MHz": 4.29}, "S1": {"Vzz_1e21_V_per_m2": 21.1, "asymmetry": 0.01, "isotope": "33S", "quadrupole_coupling_size_MHz": 35.4, "highest_NQR_line_MHz": 17.7}, "S2": {"Vzz_1e21_V_per_m2": 8.18, "asymmetry": 0.74, "isotope": "33S", "quadrupole_coupling_size_MHz": 13.7, "highest_NQR_line_MHz": 7.46}, "S3": {"Vzz_1e21_V_per_m2": 20.3, "asymmetry": 0.02, "isotope": "33S", "quadrupole_coupling_size_MHz": 34.0, "highest_NQR_line_MHz": 17.0}, "S4": {"Vzz_1e21_V_per_m2": 20.4, "asymmetry": 0.13, "isotope": "33S", "quadrupole_coupling_size_MHz": 34.2, "highest_NQR_line_MHz": 17.2}, "S5": {"Vzz_1e21_V_per_m2": -8.07, "asymmetry": 0.79, "isotope": "33S", "quadrupole_coupling_size_MHz": 13.5, "highest_NQR_line_MHz": 7.44}}}, "structure": {"cell": {"a": 8.868, "b": 6.652, "c": 21.18}, "sites": [["Ba", "4c", 0.009, 0.25, 0.103], ["Ba", "4c", 0.4085, 0.25, 0.7757], ["Ba", "4c", 0.4882, 0.25, 0.0761], ["B", "4c", 0.2629, 0.25, 0.2279], ["As", "4c", 0.2352, 0.25, 0.9425], ["S", "4c", 0.0807, 0.25, 0.8638], ["S", "4c", 0.2094, 0.25, 0.3113], ["S", "4c", 0.4734, 0.25, 0.9186], ["S", "8d", 0.2103, 0.5136, 0.0007], ["S", "8d", 0.2178, 0.5178, 0.6834]], "relaxed_in": "r²SCAN+rVV10", "starting_structure": "a guess, made by putting other elements into another crystal's structure, and relaxing or resizing it with learned potentials"}, "ground_state": {"method": "r²SCAN+rVV10", "program": "dft", "energy_above_hull_meV_per_atom": 2, "magnetic_order": "none"}, "notes_on_the_results": {"notes": ["By Löwdin's projections, As's p orbital along the axis of Vzz holds 0.91 electrons, and the two across it 0.92 each on average. These counts move charge from anions to cations, so they compare only between sites with like neighbours, and to about 0.03 electron. In our tests an imbalance of under 0.2 electron followed the gradient poorly.", "Where the asymmetry is near 1, Vzz's sign and axis say little."]}, "run_times": {"this_property": ["r²SCAN+rVV10 single point with electric field gradients (48 atoms, 40 k-points): 39 s on 16 vCPUs (AMD EPYC).", "r²SCAN+rVV10 single point (48 atoms, 40 k-points): 50 s on 16 vCPUs (AMD EPYC).", "Together these used 24 vCPU-minutes."]}}